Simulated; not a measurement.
{"formula": "Ba3NiSn2O9", "space_group": "P-3m1", "property": "a calculation that gave no result", "of": {"calculation": "magnetocrystalline anisotropy", "settings": {"functional": "r2SCAN", "self-consistent": false}}, "method": {"name": "magnetocrystalline anisotropy, for the crystal as relaxed in r²SCAN+U (U = 2.4 eV on Ni)", "program": "dft"}, "notes": ["The remaining notes are on the crystal's structure and ground state.", "r²SCAN+U can choose the wrong magnetic order, or give one to a crystal that really has none."], "caution": "The crystal's structure or ground state is in some doubt; see the notes after the results.", "structure": {"cell": {"a": 5.756, "c": 7.06}, "sites": [["Ba", "1a", 0, 0, 0], ["Ba", "2d", "1/3", "2/3", 0.3411], ["Ni", "1b", 0, 0, 0.5], ["Sn", "2d", "1/3", "2/3", 0.8296], ["O", "3e", 0.5, 0, 0], ["O", "6i", 0.1632, 0.8368, 0.6621]], "relaxed_in": "r²SCAN+U (U = 2.4 eV on Ni)", "starting_structure": "a calculated one from the Alexandria database"}, "ground_state": {"method": "r²SCAN+U", "program": "dft", "energy_above_hull_meV_per_atom": 117, "magnetic_order": "ferrimagnetic"}, "notes_on_the_results": {"notes": ["The anisotropy is not settled, since the spins' response to spin–orbit coupling could not be solved.", "The remaining notes are on the crystal's structure and ground state.", "The ground state's Fermi level lies about 0.9 eV below a gap of about 1.1 eV, with 2 holes between them for every 15 atoms.", "The crystal comes out as a metal with its U, which suits insulators: a U favours moments, and an order of charges or orbitals that would open a gap can be missed."]}, "run_times": {"this_calculation": ["r²SCAN single point with force-theorem magnetic anisotropy, stopped by an error, 3 runs (15 atoms, 243 k-points, spin-polarised): 49 s to 1.9 min each on 16 vCPUs (AMD EPYC), summing to 3.5 min."]}}